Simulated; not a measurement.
{"formula": "(C6H4O2)(C6I2F4)", "space_group": "P-1", "property": "band gap under pressure", "method": {"name": "r²SCAN+rVV10, from cells of slightly less and more volume with the shape and atoms relaxed, at 0 K", "program": "dft", "known_error": "In our tests of r²SCAN on nine mostly stiff crystals without moments, the gap's dE/d ln V was on average 1.0 eV from the measured one and its dE/dP 7 meV per GPa, though a soft crystal's error per GPa can be many times that."}, "notes": ["Its molecules, chains or layers are only weakly bound to one another, so the modulus, and any slope per GPa, is rough.", "The slopes leave out spin–orbit coupling, which can change them."], "caution": "Some of these results are doubtful; see the notes after them.", "values": {"gap_slope_with_pressure_meV_per_GPa": -144, "gap_slope_with_log_volume_eV": 1.64, "least_direct_gap_slope_with_log_volume_eV": 0.9, "hydrostatic_bulk_modulus_GPa": 11.4}, "structure": {"cell": {"a": 5.763, "b": 5.997, "c": 9.65, "alpha": 101, "beta": 94.25, "gamma": 99.36}, "sites": [["C", "2i", 0.0672, 0.2933, 0.4469], ["C", "2i", 0.0581, 0.835, 0.079], ["C", "2i", 0.1056, 0.6291, 0.6291], ["C", "2i", 0.1723, 0.2032, 0.007], ["C", "2i", 0.1767, 0.4217, 0.577], ["C", "2i", 0.2267, 0.0482, 0.0813], ["H", "2i", 0.2908, 0.3633, 0.0081], ["H", "2i", 0.3936, 0.0737, 0.1471], ["O", "2i", 0.1071, 0.6918, 0.1467], ["I", "2i", 0.4586, 0.3243, 0.6833], ["F", "2i", 0.131, 0.0938, 0.3905], ["F", "2i", 0.2042, 0.76, 0.7543]], "relaxed_in": "r²SCAN+rVV10", "starting_structure": "a measured one from the Crystallography Open Database"}, "ground_state": {"method": "r²SCAN+rVV10", "program": "dft", "energy_above_hull_meV_per_atom": 394, "band_gap_eV": 1.08, "band_gap_with_spin_orbit_eV": 1.04, "magnetic_order": "none"}, "notes_on_the_results": {"notes": ["With 2% less and more volume (steps of 0.02 in ln V), and the shape and atoms relaxed, the pressure changes by +0.25 and −0.21 GPa, which is a bulk modulus of 11.4 GPa. Each 1% of volume changes a by 0.51%, b by 0.34% and c by 0.12%, and the angles too.", "The r²SCAN+rVV10 gap changes by −34 meV when squeezed and by +32 meV when stretched, so dE/d ln V is 1.64 eV and dE/dP is −144.0 meV per GPa.", "The least direct gap changes by −18 meV when squeezed and by +18 meV when stretched, so its dE/d ln V is 0.90 eV and its dE/dP is −78.9 meV per GPa.", "A slope of under 1 eV in the volume is within the method's error, so even its sign is unsure.", "The remaining notes are on the crystal's structure and ground state.", "Its volume ends 9% smaller than in the measured structure from which it began. The calculation leaves out thermal and zero-point expansion.", "In our tests on crystals of molecules, so narrow a gap in r²SCAN+rVV10 was typically 25 to 40% narrower than HSE06's, which may itself be too narrow."]}, "run_times": {"this_property": ["r²SCAN+rVV10 relaxation in a fixed cell, 11 runs (24 atoms, 140 k-points): from 13 s (3 steps) to 56 s (8 steps) on 16 vCPUs, summing to 5.8 min.", "r²SCAN+rVV10 single point with band energies, 3 runs (24 atoms, bands at 95 k-points): from 8 s (36 k-points) to 12 s (32 k-points) on 16 vCPUs, summing to 30 s.", "Together these used 1.7 vCPU-hours."]}}